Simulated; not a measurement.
{"formula": "TiO2", "space_group": "Pbcn", "property": "point defect", "of": {"defect": "S on O's site"}, "method": {"name": "r²SCAN supercell at one k-point, searched from several starting structures in PBEsol, relaxed in VASP, given its energies by single points in our DFT code, corrected for its size, and set against HSE06's band edges", "program": "VASP 6.6.1 for the supercells' structures, with our DFT code for their energies, our DFT code for the band edges and the permittivity, and pydefect 0.10.1 for the correction", "known_error": "This sort of defect wasn't checked systematically, but donors' levels deeper than 0.1 eV were 0.4 eV from measured ones on average, and anion vacancies' 0.6 eV; formation energies were 0.5 eV off for Schottky and Frenkel pairs, nearly all in halides, and a like calculation of neutral oxygen vacancies was 0.8 eV off. All those tests but the oxygen vacancies' had VASP's energies for the supercells, and not our DFT code's. The cells weren't relaxed again in our DFT code, which would usually change the energies only slightly. A capture's relaxation and emission peak are more sensitive to that."}, "notes": ["Charges from +4 to −2 were calculated, in a supercell of 96 atoms whose images lie 10.6 Å apart. There, at one mean-value k-point, away from Γ, VASP relaxed 23 defect structures with PBEsol, and then, with r²SCAN, the best at each charge that the defect held. A relaxation stops, often at its first step in the second functional, once it is predicted to gain under 4 meV more in the first or 8 meV in the second, and that gain is counted. One that runs out of steps may have up to 50 meV left. The size correction (after Kumagai and Oba) uses a static permittivity of 31 to 88 by axis.", "The remaining notes are on the crystal's structure and ground state.", "A real form can lie above another if it is made at high pressure or temperature. DFT can also misrank two forms, as r²SCAN puts rutile above anatase, and hcp Co above bcc.", "In a wide-gap oxide of Ti, V, Nb, Ta, Mo or W, the gap in r²SCAN is typically 0 to 15% below the measured edge of absorption, by our tests."], "structure": {"cell": {"a": 4.545, "b": 5.513, "c": 4.894}, "sites": [["Ti", "4c", 0, 0.1757, 0.25], ["O", "8d", 0.2289, 0.1182, 0.5808]], "relaxed_in": "r²SCAN", "starting_structure": "a measured one from the Crystallography Open Database"}, "values": {"host_band_gap_eV": 4.19, "stable_charges": null, "transition_levels": [{"charges": "+4/0", "above_valence_band_eV": null, "below_conduction_band_eV": null}], "formation_energy_with_fermi_level_at_valence_band_top_eV": {"+4": null, "+3": -4.06, "+2": -2.58, "+1": 0.26, "0": 2.19}, "formation_energy_with_fermi_level_in_mid_gap_eV": null, "growth_for_these_energies": {"favours_the_defect": "most", "chemical_potentials_from_elements_at_0_K_eV": {"S": -0.77, "O": -3.5}, "in_equilibrium_with": ["solid TiS₂ from the Materials Project"]}, "capture_of_a_carrier": {"charge_before": 1, "captures": "electron", "zero_phonon_line_eV": 2.26, "relaxation_energy_eV": 0.71, "mean_phonon_energy_meV": 60, "huang_rhys_factor": 11.9, "classical_barrier_to_nonradiative_capture_eV": 0.84, "emission_peak_if_radiative_eV": 1.55, "emission_width_at_300_K_eV": 0.54}}, "ground_state": {"method": "r²SCAN", "program": "our DFT code", "energy_above_hull_meV_per_atom": 8, "magnetic_order": "none"}, "notes_on_the_results": {"notes": ["Aligned by the mean electrostatic potential, HSE06's valence-band top lies 0.61 eV below r²SCAN's, and its conduction-band bottom 0.56 eV above r²SCAN's, whose gap is 3.02 eV with the supercell's settings. Unless it is said below, a deep level stays put while those edges move, so its depth changes by that edge's shift.", "The formation energies and levels are from single points in our DFT code with r²SCAN, at the same k-point, on the structures that VASP relaxed: the perfect cell's and the defect's at charges of +4, +3, +2, +1 and 0. The elements' energies are our DFT code's too, as the chemical potentials are. The structures, the spins, the orbitals that decide which states count and the relaxation that follows a capture are VASP's. So are r²SCAN's own gap and band edges above, and the energy by which the perfect crystal traps a carrier, which therefore compares only roughly with the energies here.", "At a charge of 0, it has 4 Ti at 2.27 to 2.71 Å and 4 O at 2.70 to 2.74 Å, where O had 3 Ti at 1.87 to 2.10 Å and 4 O at 2.58 to 2.90 Å, and lies 0.4 Å off the site. At a charge of +4, it has 2 O at 1.57 Å, where O had 3 Ti at 1.87 to 2.10 Å (of which 3 Ti are now 2.40 to 3.62 Å away), and lies 1.5 Å off the site, and one Ti atom has moved 1.3 Å away from the defect's site.", "At a charge of +2 it or the atoms near it can rearrange, but the best such structure that was found didn't come out stable: it has 1 O at 1.65 Å, where O had 3 Ti at 1.87 to 2.10 Å (of which 3 Ti are now 2.31 to 2.45 Å away), and lies 0.7 Å off the site.", "At a charge of +1 the defect can capture an electron from the conduction-band bottom, which frees 2.26 eV. The atoms then move, by 2.2 amu^½ Å in mass-weighted distance, and give 0.71 eV to phonons, so the emission peaks at 1.55 eV. Of that relaxation, 0.24 eV is the correction for the cell's size, mostly for the ions' polarisation beyond it. The motion and its forces are only those within the cell. By the forces that set off that motion, the phonons' mean energy is 60 meV, and so the Huang–Rhys factor is 12. That makes the band 0.49 eV wide at half its height in the cold, and 0.54 eV at 300 K. The two states' parabolas cross 0.84 eV up, which is the classical barrier to capture without light. Any error in HSE06's gap passes into these energies. This capture is at the level (+1/0), 1.93 eV above the valence-band top and 2.26 eV below the conduction-band bottom. That isn't among the levels above, since the state at a charge of +1 didn't come out stable. In that state, with one unpaired electron and 54% of the atoms' spin on one S, it has 3 Ti at 2.27 to 2.36 Å and 4 O at 2.54 to 2.76 Å, where O had 3 Ti at 1.87 to 2.10 Å and 3 O at 2.76 to 2.81 Å, and lies 0.3 Å off the site. Stiff modes rule the phonons' mean energy, so the Huang–Rhys factor is a lower bound. The electron is taken from its band's edge, though by this method it first traps itself in this crystal, by 0.24 eV, which would lower the zero-phonon line by as much. In our tests in GaN, this method's emission peaks were 0.15 to 0.9 eV too low.", "O₂ is taken as no richer than at 1000 K and 1 bar, and all else is at 0 K. With the Fermi level near enough to the valence-band top its energy is below zero, so it would form until it had pushed the Fermi level back.", "No charge more positive than +4 was calculated, though it may reach one, so a level may be missing, and the formation energy too high. An electron that might trap itself beside it wasn't sought. Only the nearest neighbours are listed, so longer bonds may be left out. In such a compound of Ti, HSE06's gap may be too wide as well as too narrow, and the levels' depths err with it. The edges' error also passes into the formation energies of charged states, and of those with a shallow or localised carrier.", "With two or more holes, this defect may have a lower structure than the search found, since the atoms around it can then bond or move in more ways than were tried. So the values that this is likeliest to change aren't given, and the others are for the structures that were found.", "The remaining notes are on the crystal's structure and ground state.", "The crystal lies 8 meV per atom above another structure of this formula, a measured one (COD 7206075) in space group I4_1/amd."]}, "run_times": {"this_property": ["Our DFT code, r²SCAN single point, 7 runs: from 7 s (12 atoms, 72 k-points) to 1.9 min (96 atoms, 1 k-point) on 4 vCPUs, summing to 8.3 min.", "Our DFT code, HSE06 single point with band energies (12 atoms, 54 k-points, bands at 4 k-points): 35 s on 16 vCPUs (AMD EPYC).", "Our DFT code, r²SCAN single point with band energies (12 atoms, 192 k-points, bands at 4 k-points): 8 s on 4 vCPUs (AMD EPYC).", "Our DFT code, r²SCAN DFPT Γ-point phonons, permittivity and Born charges with their ground state (12 atoms, 72 k-points, further k-points of its own for the field's response): 19 s on 16 vCPUs (AMD EPYC).", "pydefect, finite-size charge corrections, 25 runs: 2 to 4 s each on 4 vCPUs (AMD EPYC), summing to 65 s.", "Its runs, timed or not, include those on the perfect crystal, and any on an element, but not those behind its hull of competing phases."]}}